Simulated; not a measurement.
{"formula": "Ag2WO4", "space_group": "Pnnm", "property": "a first look at the phonon spectrum and its stability", "method": {"name": "harmonic phonons in a learned potential, starting from the crystal as relaxed in r²SCAN", "program": "the learned potential PET-OMAD", "settings": {"potential": "PET-OMAD"}, "run_in": "PET-OMAD", "by_quantity": ["standard entropy: PET-OMAD, harmonic, on a structure that the potential relaxed and DFT didn't, at 298 K", "heat capacity: PET-OMAD, harmonic, at constant volume, on a structure that the potential relaxed and DFT didn't, at 298 K", "highest phonon at Γ without LO–TO splitting: PET-OMAD, harmonic, on a structure that the potential relaxed and DFT didn't"], "in_general": "The potential, and not DFT, relaxes the crystal. Force constants come from moving each atom in a supercell. A potential has no electric fields or spins, so the LO–TO splitting is missing. In PET-MAD, 14 of 217 non-magnetic crystals known at room temperature have imaginary modes, and nine in ten of the stable ones' entropies lie within 8% of measured ones (CRC Handbook; Robie and Hemingway, 1995). The potential gives the forces, and no DFT is run. Our own scripts relax the crystal, and find the force constants and frequencies at the calculated wavevectors. phonopy interpolates, and the scripts sum over its modes."}, "notes": ["Dispersion: the lowest and highest modes' frequencies in cm⁻¹ along three lines from Γ, in the reciprocal axes of the conventional cell, up to the wave that doubles the primitive cell. A point with * is interpolated."], "caution": "Some of these results are doubtful; see the notes after them.", "values": {"has_no_imaginary_phonon_by_a_learned_potential": true, "lowest_optical_phonon_at_Γ_(negative_if_imaginary)_by_a_learned_potential_in_cm⁻¹": 27, "highest_phonon_at_Γ_without_the_LO_shift_by_a_learned_potential_in_cm⁻¹": 863, "lowest_phonon_among_the_waves_that_double_the_cell_(negative_if_imaginary)_by_a_learned_potential_in_cm⁻¹": 18, "most_imaginary_phonon_(negative_or_0_if_there_is_none)_by_a_learned_potential_in_cm⁻¹": 0, "top_of_the_phonon_spectrum_by_a_learned_potential_in_cm⁻¹": 868, "mean_phonon_frequency_by_a_learned_potential_in_cm⁻¹": 299, "ratio_of_the_lowest_phonon_gap's_upper_edge_to_its_lower_(1_if_there_is_no_gap)_by_a_learned_potential": 1.03, "zero-point_energy_by_a_learned_potential_in_meV_per_atom": 55.5, "vibrational_entropy_at_298_K_by_a_learned_potential_in_J/(K·mol_of_atoms)": 28.8, "harmonic_heat_capacity_at_298_K_by_a_learned_potential_in_J/(K·mol_of_atoms)": 20.1}, "structure": {"cell": {"a": 6.169, "b": 10.136, "c": 12.125}, "sites": [["Ag", "2a", 0, 0, 0], ["Ag", "2c", 0, 0.5, 0], ["Ag", "4e", 0, 0, 0.2818], ["Ag", "8h", 0.0117, 0.2456, 0.1491], ["W", "4f", 0, 0.5, 0.3558], ["W", "4g", 0.4858, 0.7262, 0], ["O", "4g", 0.2961, 0.3896, 0], ["O", "4g", 0.3391, 0.916, 0], ["O", "8h", 0.1655, 0.6535, 0.3896], ["O", "8h", 0.1823, 0.1748, 0.3867], ["O", "8h", 0.1857, 0.4228, 0.2637]], "relaxed_in": "r²SCAN", "starting_structure": "a calculated one from the Materials Project"}, "notes_on_the_results": {"notes": ["Harmonic phonons in the learned potential PET-OMAD, which learned PBEsol, from moving each atom in a supercell at least 12 Å across. The potential itself relaxed the crystal, to 13.15 Å³ per atom, and every value here is for that structure, which DFT didn't relax. The potential has no electric fields, so a polar insulator's LO–TO splitting is missing, and the top of its spectrum may be too low.", "Stability: no mode is imaginary at the wavevectors that were calculated. Between them the interpolation dips to 18i cm⁻¹ in a few modes, which is probably its own error.", "At Γ the optical modes are at 27, 28, 31, 32, 39, 39, 39, 40, 45, 46, 48, 48, 48, 50, 51, 55, 56 (×2), 56, 58, 59, 60, 62, 64, 64, 66, 66, 69, 70, 71, 72, 76, 76, 81, 86, 86, 87, 87, 90, 90, 90, 91, 92, 96, 97, 104, 104, 105, 106, 107, 108, 112, 115, 121, 125, 126, 128, 132, 146, 149, 151, 162, 165, 166, 167, 169 (×2), 176, 177, 179, 179, 183, 187, 190, 195, 200, 203, 215, 215, 219, 221, 222, 224, 235, 238, 242, 245, 250, 258, 262, 264, 273, 275, 275, 281, 283, 296, 320, 322, 327, 330, 332, 332, 333, 343, 348, 348, 352, 355, 357, 358, 363, 365, 369, 374, 386, 389, 396, 396, 399, 401, 405, 406, 426, 430, 436, 441, 464, 466, 467, 467, 491, 493, 535, 536, 541, 553, 586, 588, 621, 628, 655, 656, 667, 684, 732, 735, 737, 760, 764, 769, 772, 781, 789, 793, 799, 801, 841, 844, 845, 853, 859, 861, 862 and 863 cm⁻¹. The whole spectrum's top is 868 cm⁻¹.", "On the zone's boundary, where a wave doubles the cell, the lowest mode at each point is 18 cm⁻¹ at q = (0, 0, 1/2), 21 cm⁻¹ at q = (0, 1/2, 0), 23 cm⁻¹ at q = (0, 1/2, 1/2), 30 cm⁻¹ at q = (1/2, 0, 1/2), 31 cm⁻¹ at q = (1/2, 0, 0), 31 cm⁻¹ at q = (1/2, 1/2, 0) and 33 cm⁻¹ at q = (1/2, 1/2, 1/2). The softest has 45% of its kinetic energy on Ag, 40% on W and 15% on O, and moves the atoms mostly along a. O moves furthest. Here q is in the reciprocal axes of the conventional cell.", "Branches, with each element's share of their kinetic energy: 100 from 0 to 296 cm⁻¹ (47% Ag, 32% O, 21% W); 30 from 305 to 441 cm⁻¹ (92% O); 4 from 464 to 470 cm⁻¹ (99% O); 2 from 491 to 497 cm⁻¹ (99% O); 4 from 520 to 555 cm⁻¹ (96% O); 2 from 582 to 588 cm⁻¹ (94% O); 2 from 621 to 628 cm⁻¹ (94% O); 4 from 655 to 684 cm⁻¹ (96% O); 12 from 731 to 827 cm⁻¹ (91% O); 8 from 841 to 868 cm⁻¹ (97% O). The widest gap between them spans 47 cm⁻¹. The lowest gap runs from 296 to 305 cm⁻¹, and the frequency of its upper edge is 1.03 times that of its lower edge.", "The mean frequency is 299 cm⁻¹. By element it is 93 for Ag, 176 for W and 432 for O. At 298 K the root-mean-square displacement along one axis, averaged over all directions, is 0.186 Å for Ag, 0.160 Å for W and 0.178 Å for O. No displacement here counts as a value, and each may be far off, since they rest on the longest waves, which the interpolation makes too soft.", "The zero-point energy is 55.5 meV per atom, and the vibrational free energy, with it, is 8 meV per atom at 298 K, −109 at 600 K and −319 at 1000 K. At 298 K the entropy is 28.8 and the heat capacity at constant volume 20.1 J/(K·mol of atoms), which is 81% of 3R. These leave out anharmonicity, thermal expansion and any part of the electrons or spins.", "Along (ζ, 0, 0), ζ = 0: 0 (×3), 27, 28, 31, 32, 39 (×2), 39, 40, 45, 46, 48, 48, 48, 50, 51, …, 853, 859, 861, 862, 863; ζ = 1/4*: 10, 14, 15, 26, 30, 38, 40, 40, 41, 42, 43, 45, 47, 50, 52, …, 856, 857, 858, 864, 866; ζ = 1/2: 31 (×2), 33 (×2), 37 (×2), 41 (×2), 43 (×2), 48 (×2), 49 (×2), 54 (×2), 56 (×2), 60 (×2), 61 (×2), 64 (×2), 67 (×2), 71 (×2), 75 (×2), …, 827 (×2), 849 (×2), 851 (×2), 855 (×2), 868 (×2).", "Along (0, ζ, 0), ζ = 0: as above; ζ = 1/4*: 12, 12, 23, 26, 28, 29, 33, 38, 39, 40, 42, 43, 44, 45, 46, …, 852, 857, 860, 865, 866; ζ = 1/2: 21 (×2), 23 (×2), 25 (×2), 37 (×2), 39 (×2), 42 (×2), 46 (×2), 47 (×2), 50 (×2), 54 (×2), 59 (×2), 60 (×2), 61 (×2), 64 (×2), 69 (×2), …, 799 (×2), 843 (×2), 848 (×2), 858 (×2), 866 (×2).", "Along (0, 0, ζ), ζ = 0: as above; ζ = 1/4*: 10, 10, 19, 24, 28, 30, 33, 36, 39, 40, 40, 42, 46, 47, 49, …, 852, 859, 861, 863, 863; ζ = 1/2: 18 (×2), 21 (×2), 33 (×2), 34 (×2), 37 (×2), 42 (×2), 42 (×2), 50 (×2), 51 (×2), 55 (×2), 57 (×2), 58 (×2), 59 (×2), 61 (×2), 68 (×2), …, 797 (×2), 843 (×2), 849 (×2), 860 (×2), 863 (×2)."], "on_the_method": {"caveats": ["Stability: no mode is imaginary at the wavevectors that were calculated. Between them the interpolation dips to 18i cm⁻¹ in a few modes, which is probably its own error."]}}, "run_times": {"this_calculation": ["The learned potential PET-OMAD, relaxation, and finite-displacement phonons in a supercell (448 atoms, 336 displacements): 1.9 min on 16 vCPUs (AMD EPYC).", "phonopy, phonon spectrum and thermal properties from given force constants (56 atoms): 4 s on 4 vCPUs (Intel Xeon).", "phonopy, phonon dispersion from given force constants (56 atoms): 2 s on 4 vCPUs (Intel Xeon).", "Together these used 31 vCPU-minutes."]}}